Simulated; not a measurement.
{"title": "On α-AlF₃(01-12) with one added AlF₃ unit, one Al atom takes 1 N₂H₄", "sort": "ligand addition", "process": "A model of a step in thermal atomic layer etching. Materials and reagents are varied systematically, so this pair needn't be a known or workable etch.", "surface": "α-AlF₃(01-12) with one added AlF₃ unit. The reacting atom is the added Al. It starts with 5 F as neighbours, of which 1 F is terminal.", "notation": "Each energy is that of its equation's right side less the left, so it's negative where energy is released. What isn't in square brackets is a gas.", "series": [{"series": "On fluorides and fluorinated surfaces, a metal atom takes 1 N₂H₄", "what_changes": "the surface", "here": "α-AlF₃(01-12) with one added AlF₃ unit"}, {"series": "On surfaces of AlF₃, a metal atom takes 1 N₂H₄", "what_changes": "the face or the site", "here": "α-AlF₃(01-12) with one added AlF₃ unit"}, {"series": "On α-AlF₃(01-12) with one added AlF₃ unit, one Al atom takes 1 of a neutral base", "what_changes": "the ligand", "here": "N₂H₄"}, {"series": "On α-AlF₃(01-12) with one added AlF₃ unit, one Al atom takes one N₂H₄ after another", "what_changes": "their number", "here": 1}], "method": {"slab": "The slab was cut from the crystal, at r²SCAN+rVV10's lattice, as a stoichiometric and nonpolar one whose ending the learned potential PET-MAD chose. Both its sides were relaxed in r²SCAN+rVV10 before its lowest atoms were held. One formula unit was then put on top, in the lowest place that the potential found, as a model of a rough surface. For this record DFT relaxed all but the 56 held atoms of the slab's 196 (Al₄₉F₁₄₇), in a periodic cell of 13.87 by 13.87 Å at 88° (1.92 nm²) that is 32.5 Å high.", "dft": "Plane-wave PAW DFT in our DFT code, with a cutoff of 570 eV (around which the plane waves fade out), the Γ point alone, Gaussian smearing of 0.02 eV and a dipole correction. Each gas is one molecule in a box, at the same cutoff. Structures were converged on r²SCAN+rVV10's own forces, to 0.03 eV/Å unless a doubt says otherwise, by our optimiser, in which a learned potential only chooses the next point. Each energy is then a single point with a search for lower electronic states, magnetic ones included. The values in HSE06-D3(BJ), rev-vdW-DF2, RPBE and ωB97M-V are such single points on r²SCAN+rVV10's structures, and not those methods' own minima or saddles. RPBE has no dispersion term, so can put a state that dispersion binds, as it does a large adsorbed molecule, far too high.", "search": "Each changed surface was searched with the potential PET-MAD-S 1.6, learned from r²SCAN without spin, with D3(BJ) added, in 288 to 480 relaxations from random starts, short hot dynamics, ligands placed anew and hops of anions. Only forms in which every ligand is whole and bonded to the reacting atom, and no other metal atom has moved by over 1.6 Å, were counted. Those counts include a deeper search, from new starts and with more moves of anions, for the surface without its Al atom and 3 F. The vacancy was also searched without the limit on moves, which gained 0.1 eV at most. Molecules' shapes and spins were searched with the learned potential OrbMol-v2. DFT relaxed the lowest one or few of each, and its own lowest is given. A lower form may exist.", "crystal": "The bulk crystal is AlF₃ in the space group R-3c, relaxed in r²SCAN+rVV10, with a 5×5×5 mesh of k-points."}, "known_errors": ["This sort of step hasn't been checked against measurements on surfaces.", "A search with twice the effort and another seed led DFT to a form of one of the changed surfaces over 0.1 eV lower in 11 of 46 repeated cases (by up to 1.33 eV). Those repeats were made without any deeper search. On halides, slabs with 1.5 to 2.1 times the atoms changed 12 cases' energies by 0.076 eV on average (2.1% of their mean size), and by at most 0.22. VASP, on the same structures and where it found the same total moments, changed 26 cases' energies by 0.035 eV on average (1.3% of their mean size), and by at most 0.18. A finer k-mesh changed 24 cases' energies by 0.007 eV on average (0.2% of their mean size), and by at most 0.08.", "With two or more ligands on the atom, one search alone can miss a far lower form. ", "Molecules and crystals passed our check of the changes between like cases, against measured or tabulated enthalpies, which include the vibrations that these energies lack. r²SCAN+rVV10's mean errors, with their shares of the enthalpies' mean size, were 0.17 eV (5%) for 19 sublimations of halides, 0.10 eV (9%) for 13 gaseous dimers and adducts, 0.31 eV (33%) for 9 gas reactions that each exchange two to four F for Cl (half of it from InF₃ alone) and 0.33 eV (35%) for 4 reactions that form gaseous acetylacetonates. In the first two groups its values mostly lie above the enthalpies. On r²SCAN+rVV10's structures the four shares were 4, 8, 50 and 52% in HSE06-D3(BJ); 11, 10, 39 and 46% in rev-vdW-DF2; 43, 42, 41 and 53% in RPBE; 4, 5, 35 and 24% in ωB97M-V.", "Energies are electronic ones, extrapolated to no smearing, with no zero-point, thermal or entropy terms and no spin–orbit coupling. They hold for this slab and coverage, and the slab's size wasn't varied for this case.", "These are differences between minima. No barrier was calculated, nor any decomposition of the ligands, and each gas is the one written molecule, though some would condense or form larger ones."], "values": [{"quantity": "energy to take up the last ligand", "definition": "[the starting surface] + N₂H₄ → [the surface with 1 N₂H₄ on its Al atom]", "eV": {"r²SCAN+rVV10": -2.26, "HSE06-D3(BJ)": -2.01, "rev-vdW-DF2": -2.09, "RPBE": -1.15, "ωB97M-V": -2.18}, "agreement": "The 4 methods with dispersion agree on the sign, and span 0.25 eV, or 11% of r²SCAN+rVV10's value. RPBE, without dispersion, has the same sign as r²SCAN+rVV10."}, {"quantity": "energy for the atom to leave with its ligands", "definition": "[the surface with 1 N₂H₄ on its Al atom] → [the surface without its Al atom and 3 F] + AlF₃(N₂H₄)", "eV": {"r²SCAN+rVV10": 3.85, "HSE06-D3(BJ)": 3.4, "rev-vdW-DF2": 3.22, "RPBE": 1.51, "ωB97M-V": 3.68}, "agreement": "The 4 methods with dispersion agree on the sign, and span 0.63 eV, or 16% of r²SCAN+rVV10's value. RPBE, without dispersion, has the same sign as r²SCAN+rVV10."}, {"quantity": "energy for the atom to leave as its plain halide", "definition": "[the starting surface] → [the surface without its Al atom and 3 F] + AlF₃", "eV": {"r²SCAN+rVV10": 3.51, "HSE06-D3(BJ)": 3.19, "rev-vdW-DF2": 2.85, "RPBE": 1.82, "ωB97M-V": 3.32}, "agreement": "The 4 methods with dispersion agree on the sign, and span 0.66 eV, or 19% of r²SCAN+rVV10's value. RPBE, without dispersion, has the same sign as r²SCAN+rVV10."}, {"quantity": "energy of the whole removal from this site", "definition": "[the starting surface] + N₂H₄ → [the surface without its Al atom and 3 F] + AlF₃(N₂H₄)", "eV": {"r²SCAN+rVV10": 1.59, "HSE06-D3(BJ)": 1.39, "rev-vdW-DF2": 1.13, "RPBE": 0.36, "ωB97M-V": 1.51}, "agreement": "The 4 methods with dispersion agree on the sign, and span 0.46 eV, or 29% of r²SCAN+rVV10's value. RPBE, without dispersion, has the same sign as r²SCAN+rVV10."}, {"quantity": "energy of the whole removal from the bulk crystal", "definition": "[one Al atom's share of the bulk crystal] + N₂H₄ → AlF₃(N₂H₄)", "eV": {"r²SCAN+rVV10": 1.51, "HSE06-D3(BJ)": 1.33, "rev-vdW-DF2": 1.11, "RPBE": 0.36, "ωB97M-V": 1.45}, "agreement": "The 4 methods with dispersion agree on the sign, and span 0.40 eV, or 26% of r²SCAN+rVV10's value. RPBE, without dispersion, has the same sign as r²SCAN+rVV10."}], "notes": ["In the search for the surface with 1 N₂H₄ on its Al atom, the learned potential met a form 0.36 eV below its own lowest, in which a ligand was no longer bonded to the reacting atom, and which DFT didn't calculate. That form was passed over, so the state may be metastable.", "With 1 N₂H₄, the Al atom has moved 3.1 Å from its site."], "states": {"about": "All of these are r²SCAN+rVV10's, unless a key names another method. An atom's number is its place in the cell, and a bonded neighbour is any atom within about 1.3 times the sum of the covalent radii. A slab's gap and edges are those of the whole thin slab at its k-points, surface states and underside included, so they aren't the material's own. Where a molecule has no bound empty level, its LUMO is a state of its box. The dipole is the whole cell's, and is positive where its positive end is on top. Numbers differ from state to state. Positions are those of the reacting atom, its ligands and their bonded neighbours, or of the atoms around a vacancy, with the vacuum along +z.", "each": [{"state": "the starting surface", "formula": "Al₄₉F₁₄₇", "bonded_neighbours_Å": {"Al193": "F195 1.63, F181 1.83, F196 1.84, F194 1.84, F183 1.85"}, "bonds_that_tie_it_to_the_surface_Å": {"Al193": [1.83, 1.84, 1.84, 1.85]}, "bader_charges_e": {"Al193": 2.64}, "gap_eV": {"r²SCAN+rVV10": 6.67, "HSE06-D3(BJ)": 8.11}, "band_edges_from_the_vacuum_eV": {"r²SCAN+rVV10": {"highest_filled": -9.94, "lowest_empty": -3.27}, "HSE06-D3(BJ)": {"highest_filled": -11.13, "lowest_empty": -3.02}}, "dipole_e_Å": 0.18, "positions_Å": "F181 3.50 0.83 16.38; F183 1.04 3.36 16.57; Al193 2.30 2.06 16.99; F194 1.07 0.82 16.41; F195 2.34 2.02 18.61; F196 3.59 3.25 16.41"}, {"state": "the surface with 1 N₂H₄ on its Al atom", "formula": "Al₄₉N₂H₄F₁₄₇", "other_starts_relaxed_by_dft_lie_higher_by_eV": [0.15, 0.16, 0.33], "bonded_neighbours_Å": {"Al193": "F195 1.65, F194 1.76, F181 1.86, F184 1.86, N197 2.07"}, "bonds_that_tie_it_to_the_surface_Å": {"Al193": [1.76, 1.86, 1.86]}, "ligands'_bonds_to_metal_atoms_Å": ["N₂H₄: N197–Al193 2.07, N198–Al42 2.02"], "rise_from_its_starting_place_Å": 0.07, "bader_charges_e": {"Al193": 2.62, "N197": -0.86, "sum over the ligands": 0.06}, "gap_eV": {"r²SCAN+rVV10": 5.99, "HSE06-D3(BJ)": 7.36}, "band_edges_from_the_vacuum_eV": {"r²SCAN+rVV10": {"highest_filled": -8.53, "lowest_empty": -2.54}, "HSE06-D3(BJ)": {"highest_filled": -9.7, "lowest_empty": -2.34}}, "dipole_e_Å": 1.08, "positions_Å": "Al42 3.82 -3.16 14.55; F181 3.31 0.22 16.50; F184 0.94 -2.42 16.51; Al193 2.06 -1.04 17.05; F194 0.84 0.03 16.35; F195 1.89 -0.89 18.68; N197 3.63 -2.33 17.40; N198 4.10 -3.41 16.54; H199 4.42 -1.70 17.52; H200 3.45 -2.71 18.33; H201 5.10 -3.53 16.73; H202 3.63 -4.30 16.78"}, {"state": "N₂H₄", "formula": "N₂H₄", "other_starts_relaxed_by_dft_lie_higher_by_eV": [0.12], "bader_charges_e": {"N1": -0.69}}, {"state": "the surface without its Al atom and 3 F", "formula": "Al₄₈F₁₄₄", "bonded_neighbours_Å": {"F180": "Al35 1.66", "F192": "Al45 1.66", "Al45": "F192 1.66, F173 1.84, F169 1.84, F182 1.85, F174 1.86, F168 1.90", "Al34": "F150 1.73, F173 1.76, F149 1.76, F148 1.76, F152 1.76", "Al47": "F146 1.73, F65 1.75, F169 1.76, F145 1.76, F175 1.76", "F182": "Al16 1.76, Al45 1.85", "Al16": "F101 1.73, F102 1.75, F100 1.76, F182 1.76, F103 1.76"}, "gap_eV": {"r²SCAN+rVV10": 6.76, "HSE06-D3(BJ)": 8.2}, "dipole_e_Å": 0.0, "positions_Å": "Al16 -2.95 3.88 14.53; Al34 3.98 3.88 14.53; Al45 0.55 3.86 14.92; Al47 0.38 0.41 14.53; F180 3.59 0.81 16.50; F182 -1.21 4.09 14.41; F192 0.24 4.27 16.49"}, {"state": "AlF₃(N₂H₄)", "formula": "AlN₂H₄F₃", "bonded_neighbours_Å": {"Al1": "F3 1.65, F2 1.66, F4 1.66, N5 1.97"}, "bader_charges_e": {"Al1": 2.6, "F2": -0.88, "F3": -0.88, "F4": -0.88, "N5": -0.9}, "homo_lumo_gap_eV": {"r²SCAN+rVV10": 6.58, "HSE06-D3(BJ)": 7.17}, "positions_Å": "Al1 7.82 8.70 9.10; F2 6.55 9.11 8.12; F3 7.47 8.17 10.62; F4 9.18 9.63 8.91; N5 8.43 7.10 8.13; N6 8.78 7.45 6.74; H7 7.74 6.36 8.06; H8 9.26 6.66 8.52; H9 7.94 7.91 6.38; H10 9.45 8.21 6.84"}, {"state": "AlF₃", "formula": "AlF₃", "bonded_neighbours_Å": {"Al1": "F4 1.63, F3 1.63, F2 1.63"}, "bader_charges_e": {"Al1": 2.6, "F4": -0.87}}]}, "run_times": ["r²SCAN+rVV10 relaxation in our DFT code, with the learned potential PET-MAD choosing the steps, 7 runs (192 to 202 atoms): 95 to 167 s each on 16 vCPUs (AMD EPYC, Intel Xeon).", "r²SCAN+rVV10 single point in our DFT code, with a search for lower electronic states, 7 runs (192 to 202 atoms): 101 to 153 s each on 16 vCPUs (AMD EPYC, Intel Xeon).", "search for low forms with the learned potential PET-MAD and D3(BJ), 5 runs (192 to 202 atoms): 4,066 to 7,269 s each on 16 vCPUs (AMD EPYC).", "search for low forms with the learned potential PET-MAD and D3(BJ) (196 atoms): 4,768 s on 32 vCPUs (AMD EPYC).", "rev-vdW-DF2 single point in our DFT code, with a search for lower electronic states, 4 runs (192 to 202 atoms): 75 to 186 s each on 16 vCPUs (AMD EPYC, Intel Xeon).", "RPBE single point in our DFT code, with a search for lower electronic states, 4 runs (192 to 202 atoms): 63 to 229 s each on 16 vCPUs (AMD EPYC, Intel Xeon).", "HSE06-D3(BJ) single point in our DFT code, with a search for lower electronic states (196 atoms): 17 s on one H200.", "ωB97M-V single point in our DFT code, with a search for lower electronic states (196 atoms): 52 s on one H200.", "HSE06-D3(BJ) single point in our DFT code, with a search for lower electronic states (202 atoms): 24 s on one H100.", "ωB97M-V single point in our DFT code, with a search for lower electronic states (202 atoms): 58 s on one H100.", "search for a molecule's low forms with the learned potential OrbMol-v2, 3 runs (4 to 10 atoms): 16 to 21 s each on 8 vCPUs (AMD EPYC, Intel Xeon).", "r²SCAN+rVV10 relaxation of a molecule in our DFT code, with the learned potential OrbMol-v2 choosing the steps, 4 runs (4 to 10 atoms): 13 to 35 s each on 16 vCPUs (AMD EPYC).", "r²SCAN+rVV10 single point of a molecule in our DFT code, with a search for lower electronic states, 4 runs (4 to 10 atoms): 27 to 90 s each on 8 vCPUs (AMD EPYC, Intel Xeon).", "rev-vdW-DF2 single point of a molecule in our DFT code, with a search for lower electronic states, 3 runs (4 to 10 atoms): 18 to 45 s each on 8 vCPUs (AMD EPYC).", "RPBE single point of a molecule in our DFT code, with a search for lower electronic states, 3 runs (4 to 10 atoms): 10 to 32 s each on 8 vCPUs (AMD EPYC, Intel Xeon).", "HSE06-D3(BJ) single point of a molecule in our DFT code, with a search for lower electronic states, 2 runs (4 to 6 atoms): 20 to 21 s each on 8 vCPUs (AMD EPYC).", "ωB97M-V single point of a molecule in our DFT code, with a search for lower electronic states, 2 runs (4 to 6 atoms): 63 to 74 s each on 8 vCPUs (AMD EPYC).", "HSE06-D3(BJ) single point in our DFT code, with a search for lower electronic states, 2 runs (192 atoms): 418 to 428 s each on 16 vCPUs (AMD EPYC).", "ωB97M-V single point in our DFT code, with a search for lower electronic states, 2 runs (192 atoms): 1,727 to 2,219 s each on 16 vCPUs (AMD EPYC).", "HSE06-D3(BJ) single point of a molecule in our DFT code, with a search for lower electronic states (10 atoms): 10 s on one H100.", "ωB97M-V single point of a molecule in our DFT code, with a search for lower electronic states (10 atoms): 17 s on one H100.", "r²SCAN+rVV10 single point of the bulk crystal in our DFT code, with a search for lower electronic states (8 atoms): 4 s on 16 vCPUs (AMD EPYC).", "rev-vdW-DF2 single point of the bulk crystal in our DFT code, with a search for lower electronic states (8 atoms): 4 s on 16 vCPUs (AMD EPYC).", "RPBE single point of the bulk crystal in our DFT code, with a search for lower electronic states (8 atoms): 3 s on 16 vCPUs (AMD EPYC).", "HSE06-D3(BJ) single point of the bulk crystal in our DFT code, with a search for lower electronic states (8 atoms): 42 s on 16 vCPUs (AMD EPYC).", "ωB97M-V single point of the bulk crystal in our DFT code, with a search for lower electronic states (8 atoms): 23 s on one H200."]}